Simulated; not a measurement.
{"formula": "YSc3Ag4", "space_group": "P4/mmm", "property": "electric field gradients and quadrupole couplings", "method": {"name": "r²SCAN", "program": "dft", "known_error": "In our tests on 74 crystals, 83 quadrupole couplings of various elements lay typically 10% from the measured ones, and within 25% four times in five, though small ones can be far off."}, "notes": ["The gradients are for atoms at rest. Vzz is the tensor's principal value of largest size. A coupling is the size of eQVzz/h, for the isotope's tabulated quadrupole moment Q (Stone, IAEA, INDC(NDS)-0833, 2021). A site's number counts its element's sites in the structure's order."], "caution": "Some of these results are doubtful; see the notes after them.", "values": {"sites": {"Y": {"Vzz_1e21_V_per_m2": -3.45, "asymmetry": 0.0}, "Sc1": {"Vzz_1e21_V_per_m2": 0.13, "asymmetry": 0.0, "Vzz_axis": "along c", "isotope": "45Sc", "quadrupole_coupling_size_MHz": 0.703, "highest_NQR_line_MHz": 0.151}, "Sc2": {"Vzz_1e21_V_per_m2": 0.52, "asymmetry": 0.0, "Vzz_axis": "along c", "isotope": "45Sc", "quadrupole_coupling_size_MHz": 2.76, "highest_NQR_line_MHz": 0.592}, "Ag1": {"Vzz_1e21_V_per_m2": -0.67, "asymmetry": 0.0}, "Ag2": {"Vzz_1e21_V_per_m2": -0.85, "asymmetry": 0.0}}}, "structure": {"cell": {"a": 3.467, "c": 13.881}, "sites": [["Y", "1a", 0, 0, 0], ["Sc", "1b", 0, 0, 0.5], ["Sc", "2g", 0, 0, 0.258], ["Ag", "2h", 0.5, 0.5, 0.1423], ["Ag", "2h", 0.5, 0.5, 0.3787]], "relaxed_in": "r²SCAN", "starting_structure": "a calculated one from the Alexandria database"}, "ground_state": {"method": "r²SCAN", "program": "dft", "energy_above_hull_meV_per_atom": 6, "magnetic_order": "none"}, "notes_on_the_results": {"notes": ["At Sc1, a coarser mesh of k-points changes the gradient by 8%.", "At Y, Ag1 and Ag2, a coarser mesh of k-points may change the gradient by up to a quarter, or by 0.04 × 10²¹ V/m² where it is small."]}, "run_times": {"this_property": ["r²SCAN single point with electric field gradients (8 atoms, 2,312 k-points): 17 s on 16 vCPUs (AMD EPYC).", "r²SCAN single point with electric field gradients (8 atoms, 1,176 k-points): 25 s on 4 vCPUs (AMD EPYC).", "Together these used 6.2 vCPU-minutes."]}}